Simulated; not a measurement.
{"formula": "K6CoSe4", "space_group": "P6_3mc", "property": "core-level shift in X-ray photoemission", "of": {"line": "Se 3d", "reference": "2H-NbSe₂, in space group 194"}, "method": {"name": "r²SCAN without spin–orbit coupling, with a core electron taken out of one atom in a supercell of 44 atoms, and the valence electrons relaxed (ΔSCF). Our own script subtracts the reference crystal's result", "program": "VASP 6.6.1, with our DFT code and pydefect 0.10.1 for a charged supercell's images", "known_error": "Our only tests on magnets were ten lines of Fe, Co, Ni, NiO, Co₃Sn₂S₂, CuBi₂O₄ and VN (to which r²SCAN gives moments), of which divalent Cu's lay 1.5 eV below the measured one, and the others from 0.7 below to 0.4 above, while in ionic oxides without moments most lines were about 1 eV too high."}, "notes": ["The spins were started in the crystal's antiferromagnetic order. The reference, 2H-NbSe₂, is calculated with no moments allowed, so any shift includes what the moments themselves do.", "The hole leaves the supercell charged. The screening part includes a correction of +0.41 eV for its periodic images, with the electrons' permittivity of 4.1 to 4.2 that our DFT code gives in PBEsol+U.", "Counted from the valence band's top, as the known error's measurements of such crystals are too, a shift tells as much of that top as of the atom's charge. Counted from the Fermi level, as most spectra are, the line would lie higher by up to that top's real distance from the conduction band. The top is r²SCAN's, whose error differs between kinds of state, so a small shift between two crystals with unlike tops may be the functional's.", "The sites of Se are numbered as the structure lists them, and a value without a site is the mean over its atoms.", "A positive shift is a higher binding energy than the reference's. The initial-state part is from the level's depth in the ground state, and the screening part is positive where the hole is screened less well than in the reference. Satellites, vibrations and surfaces are left out.", "The level's depth is from the crystal's own cell, and the screening part from two runs of the supercell with the same settings, with the hole and without. There the hole's atom is a species of its own, and the others may have softer PAW files.", "The reference was calculated at its measured structure.", "The remaining notes are on the crystal's structure and ground state.", "Without a U, the gap in r²SCAN+rVV10 of a compound with moments on an open d shell can be several times too narrow.", "r²SCAN+rVV10 can choose the wrong magnetic order, or give one to a crystal that really has none."], "structure": {"cell": {"a": 10.106, "c": 7.803}, "sites": [["K", "6c", 0.147, 0.853, 0], ["K", "6c", 0.4736, 0.5264, 0.3174], ["Co", "2b", "1/3", "2/3", 0.7021], ["Se", "2b", "1/3", "2/3", 0.0201], ["Se", "6c", 0.198, 0.802, 0.6028]], "relaxed_in": "r²SCAN+rVV10", "starting_structure": "a calculated one from the Materials Project"}, "values": {"binding_energy_from_the_valence_band_top_eV": 52.81, "binding_energy_shift_eV": -0.29, "initial_state_part_eV": -1.33, "screening_part_eV": 1.04, "binding_energy_from_the_valence_band_top_by_site_eV": {"Se1": 52.8, "Se2": 52.81}, "binding_energy_shift_by_site_eV": {"Se1": -0.3, "Se2": -0.29}, "initial_state_part_by_site_eV": {"Se1": -1.31, "Se2": -1.34}, "screening_part_by_site_eV": {"Se1": 1.01, "Se2": 1.05}, "counted_from": "the valence band's top", "reference_counted_from": "the Fermi level"}, "ground_state": {"method": "r²SCAN+rVV10", "program": "our DFT code", "energy_above_hull_meV_per_atom": 0, "magnetic_order": "antiferromagnetic"}, "run_times": {"this_property": ["Our DFT code, PBEsol+U DFPT permittivity and Born charges with their ground state (22 atoms, 36 k-points, further k-points of its own for the field's response, spin-polarised): 2.4 min on 16 vCPUs (AMD EPYC).", "pydefect, image-charge correction: 2 s on 4 vCPUs (AMD EPYC).", "Its runs, timed or not, include those on its reference."]}}